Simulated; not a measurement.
{"formula": "Na5VO5", "space_group": "Pbcm", "property": "elastic stiffness", "method": {"name": "r²SCAN, from the stresses under strains of about 1% with the atoms relaxed, at 0 K", "program": "dft", "known_error": "In our tests of r²SCAN on semiconductors and insulators without moments, the bulk modulus was typically 6% from the measured one (167 crystals), and the shear modulus 4%, mostly too high (57)."}, "notes": ["The constants are the independent ones, in Voigt's notation, with x along a and y in the plane of a and b.", "The first three moduli are a polycrystal's, as Hill's means of Reuss's and Voigt's bounds, and they give the sound speeds and the Debye temperature. The hydrostatic bulk modulus is a single crystal's, in the limit of zero pressure. The minimum conductivity is Cahill's estimate of what vibrations alone would carry in the same solid fully disordered, at high temperature, and isn't the crystal's.", "An elastically stable crystal can still have unstable vibrations.", "The remaining notes are on the crystal's structure and ground state.", "In our tests on thirteen oxides of pentavalent V, the gap in r²SCAN was from 13% narrower than the measured one to 30% wider, and more often wider."], "caution": "The crystal's structure or ground state is in some doubt; see the notes after the results.", "values": {"bulk_modulus_GPa": 50.8, "shear_modulus_GPa": 28.6, "young_modulus_GPa": 72.2, "poisson_ratio": 0.26, "elastically_stable": true, "elastic_constants_GPa": {"C11": 92.3, "C12": 23.2, "C13": 40.4, "C22": 92.7, "C23": 28.9, "C33": 88.4, "C44": 28.1, "C55": 36.3, "C66": 21.3}, "density_g_per_cm3": 2.72, "hydrostatic_bulk_modulus_GPa": 50.7, "bulk_modulus_bounds_GPa": [50.7, 50.9], "shear_modulus_bounds_GPa": [28.0, 29.2], "universal_anisotropy_index": 0.22, "bulk_over_shear_modulus": 1.78, "young_moduli_along_x_y_z_GPa": [72.6, 81.9, 66.7], "linear_compressibilities_along_x_y_z_per_TPa": [6.36, 7.32, 6.01], "longitudinal_sound_speed_km_per_s": 5.72, "transverse_sound_speed_km_per_s": 3.24, "mean_sound_speed_km_per_s": 3.61, "debye_temperature_K": 449, "minimum_lattice_thermal_conductivity_W_per_m_K": 1.2}, "structure": {"cell": {"a": 5.742, "b": 15.951, "c": 6.564}, "sites": [["Na", "4c", 0.0209, 0.25, 0], ["Na", "4d", 0.1754, 0.0839, 0.25], ["Na", "4d", 0.5061, 0.2307, 0.25], ["Na", "8e", 0.2805, 0.5814, 0.0145], ["V", "4d", 0.2877, 0.4071, 0.25], ["O", "4d", -0.0089, 0.9461, 0.25], ["O", "4d", 0.1404, 0.6726, 0.25], ["O", "4d", 0.4812, 0.4887, 0.25], ["O", "8e", 0.3448, 0.1532, 0.5391]], "relaxed_in": "r²SCAN", "starting_structure": "a calculated one from the Materials Project"}, "ground_state": {"method": "r²SCAN", "program": "dft", "energy_above_hull_meV_per_atom": 0, "magnetic_order": "none"}, "notes_on_the_results": {"notes": ["The remaining notes are on the crystal's structure and ground state.", "Learned potentials relaxed some other structures of this formula and put them higher, and DFT didn't calculate them, so one may still be lower."]}, "run_times": {"this_property": ["r²SCAN relaxation in a fixed cell for the elastic constants, 7 runs (44 atoms, 40 k-points): from 45 s (1 step) to 4.9 min (4 steps) on 4 vCPUs, summing to 18 min."]}}